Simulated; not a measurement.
{"formula": "SrLaAuO3", "space_group": "Cmcm", "property": "Seebeck coefficient against doping and temperature", "of": {"carriers": "electrons"}, "method": {"name": "Boltzmann equation at a constant relaxation time, on r²SCAN's bands with spin–orbit coupling", "program": "The DFT code and BoltzTraP2 26.3.1", "known_error": "In our only tests with gaps over 1 eV in r²SCAN, on three oxides and TiCoSb, whose gaps reach 2.2 eV, it fell short of all 14 measured coefficients, typically by a third. Our checks add no k-points between the lines that a note describes, so a value can occasionally be off by several times what they show, above all where many bands cross near an edge, as in a supercell."}, "notes": ["Each mass is that of one parabolic band with as many electrons and the same conductivity or Seebeck coefficient.", "While one sign of carrier conducts, the coefficient depends on how the relaxation time changes with energy, and not on its length. The second set of values has scattering in proportion to the density of states, which in doped crystals missed measurements by more, nearly always falling short, and sometimes had the wrong sign.", "The highest power factor is sought among the dopings of 10¹⁷ to 10²¹ per cm³ that give the coefficient the carriers' own sign, and leave the Fermi level within 0.5 eV of the gap.", "Doping only moves the Fermi level in the static crystal's bands, which is crude at 10²¹ per cm³. Phonon drag and polarons are left out, and whether the crystal can be so doped or so heated isn't calculated.", "The remaining notes are on the crystal's structure and ground state.", "In our tests on compounds of Rh, Ir, Pd, Pt or Au with oxygen or a halogen, the gap in r²SCAN was typically 30 to 50% narrower than HSE06's, which may itself be too wide.", "With spin–orbit coupling a gap in r²SCAN is usually too narrow, so it needn't be nearer the real one than the gap without."], "caution": "Some of these results are doubtful; see the notes after them.", "structure": {"cell": {"a": 3.955, "b": 13.346, "c": 8.672}, "sites": [["Sr", "4c", 0, 0.3208, 0.25], ["La", "4a", 0, 0, 0], ["Au", "4c", 0, 0.623, 0.25], ["O", "4c", 0, 0.9254, 0.25], ["O", "8f", 0, 0.3834, 0.52]], "relaxed_in": "r²SCAN", "starting_structure": "a calculated one from the Open Quantum Materials Database"}, "values": {"net_doping_per_cm3": [1e+18, 1e+19, 1e+20, 1e+21], "seebeck_coefficient_microvolt_per_K": {"300 K": [-597, -399, -201, -39], "600 K": [-657, -458, -260, -73], "900 K": [-690, -492, -294, -100]}, "seebeck_coefficient_with_scattering_by_density_of_states_microvolt_per_K": {"300 K": [-595, -396, -199, null], "600 K": [-654, -455, -257, -69], "900 K": [-686, -488, -289, -93]}, "seebeck_coefficient_by_axis_microvolt_per_K": {"a": {"300 K": [-597, -398, -201, -38], "600 K": [-656, -458, -259, -73], "900 K": [-690, -492, -293, -100]}, "b": {"300 K": [-598, -400, -204, -47], "600 K": [-666, -467, -270, -88], "900 K": [-708, -509, -312, -127]}, "c": {"300 K": [-598, -400, -202, null], "600 K": [-660, -461, -263, null], "900 K": [-693, -494, -296, null]}}, "conductivity_over_relaxation_time_1e18_per_ohm_m_s": {"300 K": [0.029, 0.29, 2.9, 27], "600 K": [0.028, 0.28, 2.8, 27], "900 K": [0.028, 0.28, 2.7, 26]}, "conductivity_over_relaxation_time_by_axis_1e18_per_ohm_m_s": {"a": {"300 K": [0.073, 0.73, 7.3, 68], "600 K": [0.071, 0.71, 7.1, 67], "900 K": [0.069, 0.69, 6.9, 65]}, "b": {"300 K": [6.9e-05, 0.00069, 0.0068, 0.073], "600 K": [7e-05, 0.0007, 0.007, 0.075], "900 K": [7.2e-05, 0.00072, 0.0072, 0.077]}, "c": {"300 K": [0.014, 0.14, 1.4, 14], "600 K": [0.014, 0.14, 1.4, null], "900 K": [0.014, 0.14, 1.4, null]}}, "fermi_level_above_the_conduction_band_bottom_eV": {"300 K": [-0.13, -0.07, 0.0, 0.18], "600 K": [-0.29, -0.17, -0.04, 0.18], "900 K": [-0.47, -0.29, -0.1, 0.17]}, "conductivity_mass_in_electron_masses": {"300 K": [0.97, 0.97, 0.97, 1.0], "600 K": [0.99, 0.99, 1.0, 1.1], "900 K": [1.0, 1.0, 1.0, 1.1]}, "seebeck_mass_in_electron_masses": {"300 K": [2.2, 2.2, 2.1, 1.3], "600 K": [1.8, 1.8, 1.7, 1.3], "900 K": [1.5, 1.5, 1.5, 1.2]}, "highest_power_factor_over_relaxation_time_1e10_W_per_m_K2_s": {"300 K": 12, "600 K": 23, "900 K": 33}, "doping_at_that_power_factor_per_cm3": {"300 K": 1e+20, "600 K": 3e+20, "900 K": 4e+20}, "seebeck_coefficient_at_that_power_factor_microvolt_per_K": {"300 K": -169, "600 K": -169, "900 K": -172}, "gap_of_these_bands_eV": 2.4}, "ground_state": {"method": "r²SCAN", "program": "dft", "energy_above_hull_meV_per_atom": 95, "magnetic_order": "none"}, "notes_on_the_results": {"notes": ["The bands have a gap of 2.40 eV, against a gap of 2.53 eV without spin–orbit coupling. r²SCAN puts empty f bands too low and filled ones too high, so these results would be unreliable if the narrow f bands of La lay near a band edge, which this calculation doesn't tell.", "Within 0.3 eV of their bottom, the conduction bands have minima at the zone-boundary point k = (0.5, 0.5, 0) (one valley). Here k is in the reciprocal axes of the conventional cell. Valleys with a barrier of under 15 meV between them count as one. Where two bands cross, the interpolation can make the crossing look like a valley.", "The sums count the calculated bands' states within 1.2 eV of the band edges, with BoltzTraP2's limit on the Fermi function's argument (fd._FD_XMAX) set to 60. For the second set, our script finds the mean squared velocity at each energy in bins of 0.005 meV, on up to eight randomly shifted k-meshes.", "BoltzTraP2 interpolated the bands from 468 k-points that symmetry leaves distinct, and misses further points near the edges by about 1 meV. The crystal's lattice planes lie up to 8.7 Å apart, so each k-point near a band edge was put on a line of 16 across the zone, at right angles to those planes. As a check, the sums were repeated with lines of half as many, and with a Fourier series that is smoother from one line to the next, each time with other random shifts. That changes the given tables of Seebeck coefficients and conductivities by 4% or less, with a coefficient's size taken as at least 86 μV/K and at most 500. Any that it changes by over 5%, or doesn't give, is null, as is an axis's coefficient wherever its conductivity is. So is any mass or power factor that rests on one, or itself changes by over 10%, or whose best doping isn't settled.", "The values without an axis are for grains of all orientations side by side. It can conduct under 5% as well along b as it does at best, so the coefficient there is of little use."]}, "run_times": {"this_property": ["r²SCAN+SOC single point with band energies, 2 runs (12 atoms, 48 k-points): 39 s (bands at 52 k-points) and 51 s (bands at 127 k-points) on 16 vCPUs (Intel Xeon).", "r²SCAN+SOC single point with band energies, 2 runs (12 atoms, 48 k-points): 54 s (bands at 167 k-points) and 1.7 min (bands at 168 k-points) on 16 vCPUs (Intel Xeon).", "BoltzTraP2, band interpolation and Boltzmann transport, 3 runs (12 atoms, 10 bands): from 14 s (238 irreducible k-points) to 20 s (468 irreducible k-points) on 4 vCPUs (AMD EPYC), summing to 49 s.", "BoltzTraP2, band interpolation and search for valleys (12 atoms, 10 bands, 139 irreducible k-points): 4 s on 4 vCPUs (Intel Xeon).", "Together these used 69 vCPU-minutes."]}}